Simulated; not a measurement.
{"formula": "ScHf5Ir6", "space_group": "Immm", "property": "Bader charges", "method": {"name": "r²SCAN, with Bader's analysis of the density", "program": "our DFT code", "known_error": "In our tests on over 100 crystals, our DFT code's and VASP's mean charges of an element differed by 0.01 e in the median, and by about 0.3 e at most, in perchlorates, where our DFT code's match a calculation with all the electrons."}, "notes": ["Sites are numbered by element in the order of the structure's list, and are given only where an element's atoms differ by 0.05 e or more.", "A Bader charge is not an oxidation state: in a salt it's usually smaller, and in an alloy it also counts how the atoms share the space.", "Our own script averages the atoms' charges, and gives any maximum of the density on a bond between two like atoms of a non-metal or metalloid to those atoms.", "Electrons between the atoms, as in an electride, count as an atom's unless the density has a maximum there.", "The values leave out spin–orbit coupling."], "values": {"mean_charges_e": {"Sc": 1.57, "Hf": 1.76, "Ir": -1.73}, "charges_of_unlike_sites_e": {"Hf1": 1.78, "Hf2": 1.78, "Hf3": 1.72}, "mean_basin_volumes_Å3": {"Sc": 10.0, "Hf": 12.3, "Ir": 22.6}}, "structure": {"cell": {"a": 4.401, "b": 7.2, "c": 13.046}, "sites": [["Sc", "2a", 0, 0, 0], ["Hf", "2d", 0.5, 0, 0.5], ["Hf", "4i", 0, 0, 0.3246], ["Hf", "4j", 0.5, 0, 0.1552], ["Ir", "4h", 0, 0.2295, 0.5], ["Ir", "8l", 0, 0.2619, 0.1679]], "relaxed_in": "r²SCAN", "starting_structure": "a calculated one from the Alexandria database"}, "ground_state": {"method": "r²SCAN", "program": "our DFT code", "energy_above_hull_meV_per_atom": 72, "magnetic_order": "none"}, "run_times": {"this_property": ["Our DFT code, r²SCAN single point with Bader charges (12 atoms, 480 k-points): 20 s on 16 vCPUs (Intel Xeon)."]}}